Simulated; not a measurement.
{"formula": "C13H9BrOS", "space_group": "P2_1", "property": "orbital make-up of the electronic states", "method": {"name": "r²SCAN+rVV10, with Löwdin's projections of the states", "program": "our DFT code", "known_error": "In our tests on 61 crystals, our DFT code and VASP agreed within 0.05 eV on a centre and 1 point on a share nine times in ten, but another choice of orbitals often changes a share by 10 to 60% of itself, and typically moves a centre by 0.1 eV, or by 0.3 for an early metal's d and 0.7 for a metal's p."}, "notes": ["Our DFT code projects the states on free atoms' orbitals, made orthogonal by Löwdin's method, and our own script averages over energy, so counts and shares are approximate.", "A shell's centre is the mean energy of the middle 80% of its filled states, over all its element's atoms, and its marks are the means around their 10% and 90% points. Its count includes its share of the bonds, so a formally empty shell has one too.", "What a shell has below the lowest energy that is counted, as in the 2s bands of N, O and F, is left out, so its count can be short.", "Energies are from the valence-band top, and states are counted down to −12 eV. A shell may have gaps between its marks, so its centre is a mean and needn't be a level. Weight in a distant band can pull a mark far out, and the centre too.", "The shares of the highest filled and the lowest empty state are means over any states that are degenerate with them. Those within 0.3 eV can differ, since a flatter band nearby can outweigh that state.", "The rest of the states lies in shells that aren't named, such as most elements' outer s, or in no orbital, as between the atoms.", "These states are calculated without spin–orbit coupling, which would split Br 4p.", "The remaining notes are on the crystal's structure and ground state.", "In a crystal of molecules, the gap in r²SCAN+rVV10 was typically 35 to 45% narrower than by G₀W₀ in our tests."], "values": {"filled_shells": {"C 2p": {"electrons_per_atom": 2.8, "centre_eV": -4.74, "lower_mark_eV": -9.3, "upper_mark_eV": -0.9}, "H 1s": {"electrons_per_atom": 0.7, "centre_eV": -6.02, "lower_mark_eV": -9.7, "upper_mark_eV": -3.3}, "O 2p": {"electrons_per_atom": 4.6, "centre_eV": -3.01, "lower_mark_eV": -6.4, "upper_mark_eV": -0.5}, "S 3p": {"electrons_per_atom": 3.7, "centre_eV": -3.52, "lower_mark_eV": -7.3, "upper_mark_eV": -1.0}, "Br 4p": {"electrons_per_atom": 5.0, "centre_eV": -2.47, "lower_mark_eV": -5.7, "upper_mark_eV": -1.0}}, "shares_within_0.3_eV_of_the_valence_band_top_percent": {"C 2p": 78, "Br 4p": 15, "O 2p": 6, "the rest": 1}, "shares_within_0.3_eV_of_the_conduction_band_bottom_percent": {"C 2p": 75, "O 2p": 15, "S 3p": 4, "Br 4p": 1, "the rest": 4}, "shares_of_the_highest_filled_state_percent": {"C 2p": 82, "Br 4p": 12, "O 2p": 4, "S 3p": 1, "the rest": 1}, "shares_of_the_lowest_empty_state_percent": {"C 2p": 72, "O 2p": 17, "S 3p": 6, "Br 4p": 1, "the rest": 4}}, "structure": {"cell": {"a": 5.863, "b": 4.908, "c": 19.286, "beta": 94.36}, "sites": [["C", "2a", -0.0044, -0.0306, 0.0844], ["C", "2a", 0.0098, 0.0417, 0.378], ["C", "2a", 0.0519, 0.2768, 0.1832], ["C", "2a", 0.1268, 0.1602, 0.1224], ["C", "2a", 0.1604, 0.6946, 0.7949], ["C", "2a", 0.1418, 0.6295, 0.2745], ["C", "2a", 0.2124, 0.3923, 0.8918], ["C", "2a", 0.2001, 0.467, 0.2224], ["C", "2a", 0.2332, 1, 0.3626], ["C", "2a", 0.2919, 0.5013, 0.8317], ["C", "2a", 0.2806, 0.3569, 0.4418], ["C", "2a", 0.3133, 0.7994, 0.313], ["C", "2a", 0.3864, 0.1832, 0.3996], ["H", "2a", -0.0336, 0.6396, 0.2885], ["H", "2a", 0.0553, 0.8812, 0.0376], ["H", "2a", 0.1437, 0.4362, 0.642], ["H", "2a", 0.2219, 0.7775, 0.7476], ["H", "2a", 0.2904, 0.2213, 0.1048], ["H", "2a", 0.3547, 0.5183, 0.4742], ["H", "2a", 0.3765, 0.4761, 0.2085], ["H", "2a", 0.4515, 0.4328, 0.8131], ["H", "2a", 0.4331, 0.6889, 0.6077], ["O", "2a", 0.48, 0.2805, 0.6949], ["S", "2a", -0.0094, 0.3008, 0.4361], ["Br", "2a", 0.3903, 0.1263, 0.9428]], "relaxed_in": "r²SCAN+rVV10", "starting_structure": "a measured one from the Crystallography Open Database"}, "ground_state": {"method": "r²SCAN+rVV10", "program": "our DFT code", "energy_above_hull_meV_per_atom": 230, "magnetic_order": "none"}, "notes_on_the_results": {"notes": ["The remaining notes are on the crystal's structure and ground state.", "Its volume ends 7% smaller than in the measured structure from which it began. The calculation leaves out thermal and zero-point expansion."]}, "run_times": {"this_property": ["Our DFT code, r²SCAN+rVV10 single point with density of states (50 atoms, 75 k-points, 360-point k-mesh for the density of states): 2.1 min on 16 vCPUs (AMD EPYC)."]}}